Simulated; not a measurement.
{"material": "amorphous SiO₂/largely crystalline HfO₂ with an oxide layer of 75% Li and 25% Ca", "family": "dipole layers between amorphous silica and largely crystalline hafnia", "design": {"dopant": "Li", "codopant": "Ca", "share": 25}, "added_cations_1e14_per_cm2": {"Ca": 1.81, "Li": 5.44}, "method": "Learned potentials made this structure. NEP89 quenched the two films, and PET-MAD relaxed them, and then, with every mass set to 25 u, melted the middle of the stack at 5000 K, held it at 3200 K for 4.5 ps, cooled it to 1400 K in 9 ps and then to 100 K, and relaxed it. r²SCAN at 500 eV (PAW, Γ point, dipole correction) then relaxed it for up to 12 steps, towards 0.12 eV/Å. Atoms tagged 0 stayed where the potentials put them, and those tagged 2 moved as one body. The undoped stacks' and crystalline oxides' values were calculated beforehand in the DFT code, with the same PAW files. A threshold shift is the vacuum step of a blank, which is the same stack with a layer of HfO₂, less this stack's.", "check_against_measurements": "This method missed its check: for six elements, differences between mean shifts were 0.32 V off, where 0.25 was allowed and predicting no change gives 0.44. That supports a large change's direction, and not its size. The other quantities are unchecked. No measured shift was compared for Ca. No measured shift was compared for Li.", "limits": "There is no silicon channel, gate metal or fixed charge, and the layer was put at the interface by hand. The potentials have no explicit long-range electrostatics. PET-MAD's energies favour large dipoles more than r²SCAN's do, so it probably exaggerates differences between layers. The slab's free faces can set its gap. The melt's height is fixed by an assumed volume for each oxide, which the added thickness mostly repeats.", "note": "This is one small glass. Its step scatters from glass to glass by 0.6 to 1.2 V, depending on the layer, so only the mean of many is a prediction. A state's shares are as the DFT code divides it among the atoms, and another division would give other shares.", "zero_of_the_shifts": "The blank only adds HfO₂ to HfO₂, which should shift nothing, yet its vacuum step lies 0.26 ± 0.05 V from that of the stack with no layer, for an unknown cause. So the zero of these shifts is unsure by about that much, and those from the blank were mostly more negative than the measured ones.", "threshold_shift_of_all_cells_V": {"mean": -0.872, "standard_error": 0.086, "cells": 127, "mean_from_the_stack_with_no_layer": -0.613}, "r2SCAN": {"vacuum_step_hafnia_less_silica_eV": -0.19, "slab_gap_eV": 4.382, "highest_filled_state_shares": {"O": 0.94, "Si": 0.0, "Hf": 0.05, "Li": 0.01, "Ca": 0.0}, "lowest_empty_state_shares": {"O": 0.7, "Si": 0.22, "Hf": 0.03, "Li": 0.03, "Ca": 0.02}, "threshold_shift_V": -0.912, "largest_force_left_eV_per_angstrom": 0.063, "dopants": {"Ca": {"effective_coordination_number": 4.38, "oxygen_bond_angstrom": 2.317, "share_of_its_oxygens_on_Si": 0.22, "share_of_its_oxygens_on_Hf": 0.89}, "Li": {"effective_coordination_number": 3.56, "oxygen_bond_angstrom": 2.026, "share_of_its_oxygens_on_Si": 0.38, "share_of_its_oxygens_on_Hf": 0.71}}, "Si_O_Si_bridges": 44, "oxygens_on_one_Si": 8, "O_O_bonds": 0}, "structure_from_the_learned_potentials": {"cell_angstrom": [10.5, 10.5, 28.0], "elements": "O Si O Si O O Si Si O Si O Si O O O O Si O O O O Si Si O O O Si O O O O O Si O O O O Si O O O O Si O O Si Si Si O O O Si O O Si O O O O O O Si Si O O O O O Si Si Si Si O O O O O Hf O Hf O Hf O O O O Hf O O O Hf O O O Hf Hf O O O O O Hf O O O Hf O O O O O Hf Hf Hf Hf Hf Hf O O Hf O O O O Hf Hf O Hf O O Hf O Hf O O O O Hf Hf Hf O O O O O O Li Li Li O O Ca O Li Li Ca Li", "tags": "1100011110000011101010000110011010101000100101000000110010011111111111001212111211112212122112111112212212221221121221222122121222221111221212111111111111111", "positions_angstrom": [[1.541, 8.809, 13.721], [7.198, 2.204, 11.329], [5.775, 4.204, 5.647], [0.482, 7.724, 6.291], [7.397, 4.171, 7.657], [5.528, 6.795, 15.06], [5.584, 10.428, 10.824], [3.699, 3.144, 13.879], [7.486, 3.457, 12.315], [7.151, 4.893, 6.21], [1.87, 5.605, 8.526], [2.647, 4.184, 8.536], [4.549, 8.046, 6.548], [10.038, 4.964, 7.522], [7.133, 2.7, 9.777], [9.807, 4.763, 12.461], [5.03, 6.443, 10.028], [0.224, 9.252, 5.746], [7.781, 8.038, 10.196], [6.677, 8.81, 7.661], [5.809, 1.366, 11.556], [1.114, 0.074, 6.199], [10.056, 5.0, 5.891], [2.691, 8.866, 8.452], [0.391, 0.531, 7.567], [1.812, 5.292, 11.752], [6.947, 7.87, 11.625], [0.072, 7.45, 7.866], [1.223, 1.496, 5.418], [10.272, 5.761, 10.052], [2.461, 3.446, 9.972], [8.544, 4.627, 5.386], [3.139, 8.97, 10.002], [0.797, 4.043, 5.41], [8.021, 5.128, 14.416], [3.434, 2.932, 5.702], [6.676, 10.335, 9.624], [5.918, 7.465, 7.18], [4.088, 4.281, 7.801], [10.306, 6.548, 5.408], [10.164, 9.864, 12.025], [8.363, 1.619, 7.752], [0.286, 5.98, 8.547], [0.526, 1.926, 11.971], [2.669, 10.062, 6.252], [8.594, 4.088, 13.333], [9.507, 0.617, 8.374], [7.537, 9.067, 9.007], [5.611, 6.534, 8.472], [2.092, 7.518, 6.239], [8.942, 9.605, 8.479], [4.738, 3.371, 6.604], [8.371, 1.127, 11.706], [10.093, 1.075, 9.818], [7.131, 2.637, 8.142], [1.788, 3.089, 7.664], [4.136, 1.668, 14.467], [5.706, 2.26, 7.375], [6.842, 6.506, 6.242], [4.184, 5.112, 10.423], [4.054, 10.298, 10.272], [9.962, 0.893, 11.456], [0.858, 8.751, 12.259], [4.012, 7.658, 10.272], [6.122, 6.521, 11.215], [1.89, 9.012, 11.014], [5.9, 9.158, 11.783], [3.431, 3.233, 12.285], [3.004, 4.339, 11.231], [0.246, 5.769, 11.614], [1.808, 2.898, 6.026], [3.081, 8.616, 6.886], [7.456, 0.512, 16.971], [2.005, 9.102, 22.61], [7.394, 5.56, 16.757], [5.505, 9.1, 22.605], [2.499, 10.052, 16.125], [5.552, 4.99, 15.785], [8.975, 0.31, 19.084], [3.756, 2.702, 22.172], [9.298, 2.388, 17.203], [3.716, 6.308, 18.401], [6.641, 3.134, 16.21], [10.34, 10.423, 17.038], [3.758, 4.172, 20.781], [7.257, 4.171, 20.79], [7.354, 6.484, 18.519], [2.014, 6.659, 22.554], [6.578, 8.02, 17.544], [0.255, 4.175, 20.793], [7.254, 2.698, 22.176], [9.221, 9.445, 14.957], [5.533, 5.584, 18.965], [9.004, 6.658, 22.561], [3.895, 10.069, 17.821], [0.283, 1.213, 18.422], [1.876, 5.658, 18.871], [2.28, 3.324, 14.687], [3.621, 8.063, 17.62], [2.009, 3.85, 22.601], [7.259, 1.446, 20.59], [5.871, 1.233, 15.703], [3.763, 6.7, 20.595], [0.247, 1.449, 20.595], [2.068, 0.21, 18.901], [5.508, 5.289, 21.078], [0.253, 9.42, 20.796], [7.258, 6.698, 20.599], [0.176, 7.287, 12.113], [3.754, 9.42, 20.789], [9.003, 3.849, 22.609], [0.656, 9.244, 15.585], [2.372, 1.584, 15.856], [3.756, 7.951, 22.182], [9.056, 0.94, 15.558], [0.255, 7.954, 22.189], [9.005, 5.29, 21.085], [1.566, 2.499, 17.458], [5.506, 1.406, 22.542], [7.255, 7.95, 22.186], [3.754, 1.445, 20.59], [5.111, 9.917, 16.123], [7.257, 9.418, 20.791], [5.506, 6.656, 22.555], [8.73, 4.106, 16.239], [0.254, 2.702, 22.18], [3.841, 5.109, 16.817], [5.506, 0.034, 21.072], [0.257, 6.701, 20.604], [9.003, 9.101, 22.614], [2.003, 0.037, 21.078], [5.502, 3.848, 22.602], [7.461, 9.587, 18.344], [4.07, 1.543, 17.172], [9.242, 2.999, 14.439], [8.996, 5.327, 18.976], [2.003, 1.41, 22.546], [9.003, 0.038, 21.079], [0.045, 6.552, 18.244], [2.008, 5.291, 21.079], [10.338, 5.142, 16.743], [9.001, 1.407, 22.553], [7.811, 7.893, 12.925], [0.761, 7.671, 16.739], [4.85, 4.193, 14.146], [7.347, 0.863, 14.435], [0.622, 2.557, 13.698], [1.296, 2.026, 10.233], [8.272, 9.76, 13.264], [5.602, 10.252, 18.96], [0.598, 1.041, 14.926], [7.659, 7.426, 15.08], [8.925, 7.908, 18.47], [1.687, 4.364, 16.673], [3.27, 2.268, 18.774], [3.945, 8.287, 15.196], [7.803, 1.88, 18.535]]}, "structure_after_r2SCAN": {"cell_angstrom": [10.5, 10.5, 28.0], "elements": "O Si O Si O O Si Si O Si O Si O O O O Si O O O O Si Si O O O Si O O O O O Si O O O O Si O O O O Si O O Si Si Si O O O Si O O Si O O O O O O Si Si O O O O O Si Si Si Si O O O O O Hf O Hf O Hf O O O O Hf O O O Hf O O O Hf Hf O O O O O Hf O O O Hf O O O O O Hf Hf Hf Hf Hf Hf O O Hf O O O O Hf Hf O Hf O O Hf O Hf O O O O Hf Hf Hf O O O O O O Li Li Li O O Ca O Li Li Ca Li", "tags": "1100011110000011101010000110011010101000100101000000110010011111111111001212111211112212122112111112212212221221121221222122121222221111221212111111111111111", "positions_angstrom": [[1.563, 8.935, 13.701], [7.197, 2.225, 11.328], [5.775, 4.204, 5.647], [0.482, 7.724, 6.291], [7.397, 4.171, 7.657], [5.586, 6.999, 14.992], [5.582, 10.453, 10.812], [3.722, 3.31, 13.844], [7.498, 3.494, 12.288], [7.151, 4.893, 6.21], [1.87, 5.605, 8.526], [2.647, 4.184, 8.536], [4.549, 8.046, 6.548], [10.038, 4.964, 7.522], [7.13, 2.709, 9.768], [9.8, 4.83, 12.429], [5.047, 6.467, 10.037], [0.224, 9.252, 5.746], [7.768, 8.042, 10.193], [6.677, 8.81, 7.661], [5.806, 1.39, 11.54], [1.114, 0.074, 6.199], [10.056, 5.0, 5.891], [2.691, 8.866, 8.452], [0.391, 0.531, 7.567], [1.814, 5.328, 11.706], [6.949, 7.911, 11.636], [0.072, 7.45, 7.866], [1.223, 1.496, 5.418], [10.264, 5.814, 10.048], [2.468, 3.455, 9.967], [8.544, 4.627, 5.386], [3.147, 8.99, 9.998], [0.797, 4.043, 5.41], [7.983, 5.247, 14.345], [3.434, 2.932, 5.702], [6.672, 10.339, 9.612], [5.918, 7.465, 7.18], [4.088, 4.281, 7.801], [10.306, 6.548, 5.408], [10.178, 9.91, 11.992], [8.363, 1.619, 7.752], [0.286, 5.98, 8.547], [0.493, 1.999, 11.942], [2.669, 10.062, 6.252], [8.58, 4.179, 13.304], [9.507, 0.617, 8.374], [7.537, 9.067, 9.007], [5.611, 6.534, 8.472], [2.092, 7.518, 6.239], [8.942, 9.605, 8.479], [4.738, 3.371, 6.604], [8.36, 1.132, 11.68], [10.094, 1.095, 9.803], [7.131, 2.637, 8.142], [1.788, 3.089, 7.664], [4.176, 1.857, 14.445], [5.706, 2.26, 7.375], [6.842, 6.506, 6.242], [4.188, 5.138, 10.388], [4.054, 10.324, 10.254], [9.955, 0.932, 11.44], [0.873, 8.811, 12.255], [4.033, 7.688, 10.264], [6.121, 6.553, 11.242], [1.893, 9.027, 10.994], [5.886, 9.184, 11.77], [3.463, 3.275, 12.246], [3.012, 4.375, 11.206], [0.253, 5.828, 11.605], [1.808, 2.898, 6.026], [3.081, 8.616, 6.886], [7.485, 0.738, 16.926], [2.039, 9.411, 22.558], [7.41, 5.767, 16.708], [5.539, 9.409, 22.554], [2.533, 10.248, 16.093], [5.575, 5.2, 15.714], [8.997, 0.58, 19.028], [3.79, 3.011, 22.12], [9.309, 2.609, 17.157], [3.74, 6.537, 18.357], [6.638, 3.343, 16.156], [10.374, 10.639, 17.007], [3.792, 4.481, 20.729], [7.291, 4.48, 20.738], [7.39, 6.728, 18.459], [2.048, 6.968, 22.502], [6.675, 8.264, 17.44], [0.289, 4.484, 20.741], [7.289, 3.007, 22.124], [9.257, 9.628, 14.919], [5.565, 5.861, 18.914], [9.039, 6.967, 22.509], [3.917, 10.316, 17.813], [0.294, 1.465, 18.374], [1.899, 5.903, 18.827], [2.291, 3.499, 14.616], [3.695, 8.3, 17.623], [2.043, 4.16, 22.55], [7.293, 1.754, 20.538], [5.908, 1.421, 15.67], [3.798, 7.009, 20.543], [0.282, 1.758, 20.543], [2.097, 0.489, 18.847], [5.542, 5.598, 21.026], [0.287, 9.729, 20.744], [7.292, 7.007, 20.547], [0.212, 7.334, 12.134], [3.788, 9.729, 20.737], [9.037, 4.158, 22.558], [0.698, 9.453, 15.559], [2.393, 1.777, 15.812], [3.791, 8.26, 22.13], [9.08, 1.126, 15.518], [0.289, 8.262, 22.137], [9.039, 5.599, 21.033], [1.568, 2.733, 17.374], [5.541, 1.715, 22.49], [7.29, 8.259, 22.134], [3.788, 1.754, 20.538], [5.122, 10.131, 16.102], [7.292, 9.726, 20.739], [5.541, 6.965, 22.503], [8.743, 4.309, 16.197], [0.288, 3.011, 22.128], [3.869, 5.373, 16.744], [5.54, 0.343, 21.02], [0.291, 7.01, 20.552], [9.037, 9.41, 22.562], [2.038, 0.346, 21.026], [5.537, 4.157, 22.55], [7.503, 9.826, 18.314], [4.08, 1.763, 17.134], [9.261, 3.136, 14.415], [9.026, 5.581, 18.925], [2.038, 1.719, 22.494], [9.038, 0.347, 21.027], [0.076, 6.793, 18.203], [2.042, 5.6, 21.028], [10.322, 5.392, 16.669], [9.036, 1.716, 22.501], [7.853, 8.004, 12.905], [0.838, 7.884, 16.706], [4.828, 4.416, 14.074], [7.369, 1.037, 14.386], [0.634, 2.687, 13.652], [1.275, 2.071, 10.234], [8.264, 9.895, 13.26], [5.644, 10.504, 18.906], [0.631, 1.203, 14.88], [7.721, 7.61, 15.09], [8.979, 8.149, 18.425], [1.687, 4.595, 16.603], [3.269, 2.51, 18.713], [3.992, 8.462, 15.236], [7.804, 2.131, 18.497]]}, "run_times": ["melt and quench of 2 cells with the learned potential PET-MAD, 64 runs (157 atoms): 1,968 to 5,883 s each on 4 vCPUs (AMD EPYC, Intel Xeon).", "r²SCAN relaxation, 127 runs (157 atoms): 94 to 970 s each on 16 vCPUs (AMD EPYC, Intel Xeon).", "HSE06 single point, 4 runs (157 atoms): 369 to 795 s each on 16 vCPUs (AMD EPYC, Intel Xeon)."]}